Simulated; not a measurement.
{"series": "Core levels of the products of the adsorption of GaEt3 on Si₀.₅Ge₀.₅(100)", "what_changes": "how the surface is ended", "about": "These values are gathered from the members' own records, and the series may have further members that aren't given here. A pair of members is compared in the methods that have both. The methods disagree on it if two put it in opposite orders, each by more than any stated margin, and it's otherwise too close to tell if one is within that margin. Signs are counted likewise. A percentage is null where the mean size is within the margin. Agreement between methods doesn't show that they're right.", "quantities": [{"quantity": "Ga 2p3/2 binding energy from the clean face's vacuum level, in eV", "methods_and_checks": ["Plane-wave PAW DFT in VASP 6.6.1, as the difference of total energies with and without a core hole, corrected on a surface for the hole's periodic images. Each functional takes the same structure, which r²SCAN+rVV10 in our DFT code relaxed, mostly from a learned potential's proposal. Each element's binding energies are tied to one measured line, so the functionals' agreement on their size shows little, and it's their changes between members that test them. The runs have a frozen core, and on our test molecules r²SCAN's 2p shifts of Al, Si, P and S were on average 6 to 7% larger than all-electron PySCF's, by up to 0.6 eV, and some metals' were off by as large a share or more. A small shift whose initial- and final-state parts nearly cancel can be off by a larger one. A member with unlike atoms of an element gives the sort that its note names. Unless the quantity names an element, that atom can be of another element from one member to the next, as the one that binds comes first. Outside metals each face has its own zero, its vacuum level, so a change of binding energy between faces includes that of their potentials, and spectra wouldn't show it as it stands. Members can differ in their site and coverage, and their own records have the known errors."], "members": [{"member": "bare Si₀.₅Ge₀.₅(100), with buckled dimers (p(2×2))", "note": "2p3/2 of Ga in C4H10Ga, bonded to 2 C, and to Ge of the surface; its sort is unchecked against measurements", "r²SCAN": 1121.92, "HSE06": 1121.93, "PBEsol": 1121.72}, {"member": "Si₀.₅Ge₀.₅(100)-(2×1), with one Cl on each dimer atom", "note": "2p3/2 of Ga in C4H10Ga, bonded to 2 C, and to 2 Cl of the surface; its sort is unchecked against measurements", "r²SCAN": 1122.81, "HSE06": 1122.87, "PBEsol": 1122.6}], "agreement": {"margin": 0.1, "all methods": {"on_each_member's_sign": {"agree": 2, "disagree": 0}, "on_each_pair's_order": {"agree": 1, "disagree": 0}}, "HSE06 against r²SCAN": {"on_each_member's_sign": {"agree": 2, "disagree": 0}, "on_each_pair's_order": {"agree": 1, "disagree": 0}, "mean_difference": 0.035, "mean_absolute_difference_as_percent_of_the_mean_size": 0.0, "mean_absolute_difference_in_changes_between_members_as_percent_of_their_mean_size": 5.6}, "PBEsol against r²SCAN": {"on_each_member's_sign": {"agree": 2, "disagree": 0}, "on_each_pair's_order": {"agree": 1, "disagree": 0}, "mean_difference": -0.205, "mean_absolute_difference_as_percent_of_the_mean_size": 0.0, "mean_absolute_difference_in_changes_between_members_as_percent_of_their_mean_size": 1.1}}}, {"quantity": "shift from free GaEt3's Ga bonded to 3 C, in eV", "methods_and_checks": ["Plane-wave PAW DFT in VASP 6.6.1, as the difference of total energies with and without a core hole, corrected on a surface for the hole's periodic images. Each functional takes the same structure, which r²SCAN+rVV10 in our DFT code relaxed, mostly from a learned potential's proposal. Each element's binding energies are tied to one measured line, so the functionals' agreement on their size shows little, and it's their changes between members that test them. The runs have a frozen core, and on our test molecules r²SCAN's 2p shifts of Al, Si, P and S were on average 6 to 7% larger than all-electron PySCF's, by up to 0.6 eV, and some metals' were off by as large a share or more. A small shift whose initial- and final-state parts nearly cancel can be off by a larger one. A member with unlike atoms of an element gives the sort that its note names. Unless the quantity names an element, that atom can be of another element from one member to the next, as the one that binds comes first. Outside metals each face has its own zero, its vacuum level, so a change of binding energy between faces includes that of their potentials, and spectra wouldn't show it as it stands. Members can differ in their site and coverage, and their own records have the known errors."], "members": [{"member": "bare Si₀.₅Ge₀.₅(100), with buckled dimers (p(2×2))", "note": "2p3/2 of Ga in C4H10Ga, bonded to 2 C, and to Ge of the surface; counted from free GaEt3's Ga bonded to 3 C; its sort is unchecked against measurements", "r²SCAN": -0.84, "HSE06": -0.84, "PBEsol": -0.95}, {"member": "Si₀.₅Ge₀.₅(100)-(2×1), with one Cl on each dimer atom", "note": "2p3/2 of Ga in C4H10Ga, bonded to 2 C, and to 2 Cl of the surface; counted from free GaEt3's Ga bonded to 3 C; its sort is unchecked against measurements", "r²SCAN": 0.05, "HSE06": 0.1, "PBEsol": -0.06}], "agreement": {"margin": 0.1, "all methods": {"on_each_member's_sign": {"agree": 1, "disagree": 0, "too_close_to_tell": 1}, "on_each_pair's_order": {"agree": 1, "disagree": 0}}, "HSE06 against r²SCAN": {"on_each_member's_sign": {"agree": 1, "disagree": 0, "too_close_to_tell": 1}, "on_each_pair's_order": {"agree": 1, "disagree": 0}, "mean_difference": 0.025, "mean_absolute_difference_as_percent_of_the_mean_size": 5.6, "mean_absolute_difference_in_changes_between_members_as_percent_of_their_mean_size": 5.6}, "PBEsol against r²SCAN": {"on_each_member's_sign": {"agree": 1, "disagree": 0, "too_close_to_tell": 1}, "on_each_pair's_order": {"agree": 1, "disagree": 0}, "mean_difference": -0.11, "mean_absolute_difference_as_percent_of_the_mean_size": 24.7, "mean_absolute_difference_in_changes_between_members_as_percent_of_their_mean_size": 0.0}}}, {"quantity": "C 1s binding energy from the clean face's vacuum level, in eV", "methods_and_checks": ["Plane-wave PAW DFT in VASP 6.6.1, as the difference of total energies with and without a core hole, corrected on a surface for the hole's periodic images. Each functional takes the same structure, which r²SCAN+rVV10 in our DFT code relaxed, mostly from a learned potential's proposal. Each element's binding energies are tied to one measured line, so the functionals' agreement on their size shows little, and it's their changes between members that test them. The runs have a frozen core, and on our test molecules r²SCAN's 2p shifts of Al, Si, P and S were on average 6 to 7% larger than all-electron PySCF's, by up to 0.6 eV, and some metals' were off by as large a share or more. A small shift whose initial- and final-state parts nearly cancel can be off by a larger one. A member with unlike atoms of an element gives the sort that its note names. Unless the quantity names an element, that atom can be of another element from one member to the next, as the one that binds comes first. Outside metals each face has its own zero, its vacuum level, so a change of binding energy between faces includes that of their potentials, and spectra wouldn't show it as it stands. Members can differ in their site and coverage, and their own records have the known errors."], "members": [{"member": "bare Si₀.₅Ge₀.₅(100), with buckled dimers (p(2×2))", "note": "1s of C in C2H5, bonded to 2 H and C, and to Si of the surface; its sort is unchecked against measurements", "r²SCAN": 288.86, "HSE06": 288.84, "PBEsol": 288.88}, {"member": "Si₀.₅Ge₀.₅(100)-(2×1), with one Cl on each dimer atom", "note": "1s of C in C2H5, bonded to 2 H and C, and to Ge of the surface; its sort is unchecked against measurements", "r²SCAN": 289.46, "HSE06": 289.52, "PBEsol": 289.47}], "agreement": {"margin": 0.1, "all methods": {"on_each_member's_sign": {"agree": 2, "disagree": 0}, "on_each_pair's_order": {"agree": 1, "disagree": 0}}, "HSE06 against r²SCAN": {"on_each_member's_sign": {"agree": 2, "disagree": 0}, "on_each_pair's_order": {"agree": 1, "disagree": 0}, "mean_difference": 0.02, "mean_absolute_difference_as_percent_of_the_mean_size": 0.0, "mean_absolute_difference_in_changes_between_members_as_percent_of_their_mean_size": 13.3}, "PBEsol against r²SCAN": {"on_each_member's_sign": {"agree": 2, "disagree": 0}, "on_each_pair's_order": {"agree": 1, "disagree": 0}, "mean_difference": 0.015, "mean_absolute_difference_as_percent_of_the_mean_size": 0.0, "mean_absolute_difference_in_changes_between_members_as_percent_of_their_mean_size": 1.7}}}, {"quantity": "shift from free GaEt3's C bonded to 2 H, C and Ga, in eV", "methods_and_checks": ["Plane-wave PAW DFT in VASP 6.6.1, as the difference of total energies with and without a core hole, corrected on a surface for the hole's periodic images. Each functional takes the same structure, which r²SCAN+rVV10 in our DFT code relaxed, mostly from a learned potential's proposal. Each element's binding energies are tied to one measured line, so the functionals' agreement on their size shows little, and it's their changes between members that test them. The runs have a frozen core, and on our test molecules r²SCAN's 2p shifts of Al, Si, P and S were on average 6 to 7% larger than all-electron PySCF's, by up to 0.6 eV, and some metals' were off by as large a share or more. A small shift whose initial- and final-state parts nearly cancel can be off by a larger one. A member with unlike atoms of an element gives the sort that its note names. Unless the quantity names an element, that atom can be of another element from one member to the next, as the one that binds comes first. Outside metals each face has its own zero, its vacuum level, so a change of binding energy between faces includes that of their potentials, and spectra wouldn't show it as it stands. Members can differ in their site and coverage, and their own records have the known errors."], "members": [{"member": "bare Si₀.₅Ge₀.₅(100), with buckled dimers (p(2×2))", "note": "1s of C in C2H5, bonded to 2 H and C, and to Si of the surface; counted from free GaEt3's C bonded to 2 H, C and Ga; its sort is unchecked against measurements", "r²SCAN": -0.63, "HSE06": -0.67, "PBEsol": -0.73}, {"member": "Si₀.₅Ge₀.₅(100)-(2×1), with one Cl on each dimer atom", "note": "1s of C in C2H5, bonded to 2 H and C, and to Ge of the surface; counted from free GaEt3's C bonded to 2 H, C and Ga; its sort is unchecked against measurements", "r²SCAN": -0.02, "HSE06": 0.01, "PBEsol": -0.14}], "agreement": {"margin": 0.1, "all methods": {"on_each_member's_sign": {"agree": 1, "disagree": 0, "too_close_to_tell": 1}, "on_each_pair's_order": {"agree": 1, "disagree": 0}}, "HSE06 against r²SCAN": {"on_each_member's_sign": {"agree": 1, "disagree": 0, "too_close_to_tell": 1}, "on_each_pair's_order": {"agree": 1, "disagree": 0}, "mean_difference": -0.005, "mean_absolute_difference_as_percent_of_the_mean_size": 10.8, "mean_absolute_difference_in_changes_between_members_as_percent_of_their_mean_size": 11.5}, "PBEsol against r²SCAN": {"on_each_member's_sign": {"agree": 1, "disagree": 0, "too_close_to_tell": 1}, "on_each_pair's_order": {"agree": 1, "disagree": 0}, "mean_difference": -0.11, "mean_absolute_difference_as_percent_of_the_mean_size": 33.8, "mean_absolute_difference_in_changes_between_members_as_percent_of_their_mean_size": 3.3}}}, {"quantity": "shift from free GaEt3's C bonded to 3 H and C, in eV", "methods_and_checks": ["Plane-wave PAW DFT in VASP 6.6.1, as the difference of total energies with and without a core hole, corrected on a surface for the hole's periodic images. Each functional takes the same structure, which r²SCAN+rVV10 in our DFT code relaxed, mostly from a learned potential's proposal. Each element's binding energies are tied to one measured line, so the functionals' agreement on their size shows little, and it's their changes between members that test them. The runs have a frozen core, and on our test molecules r²SCAN's 2p shifts of Al, Si, P and S were on average 6 to 7% larger than all-electron PySCF's, by up to 0.6 eV, and some metals' were off by as large a share or more. A small shift whose initial- and final-state parts nearly cancel can be off by a larger one. A member with unlike atoms of an element gives the sort that its note names. Unless the quantity names an element, that atom can be of another element from one member to the next, as the one that binds comes first. Outside metals each face has its own zero, its vacuum level, so a change of binding energy between faces includes that of their potentials, and spectra wouldn't show it as it stands. Members can differ in their site and coverage, and their own records have the known errors."], "members": [{"member": "bare Si₀.₅Ge₀.₅(100), with buckled dimers (p(2×2))", "note": "1s of C in C2H5, bonded to 3 H and C; counted from free GaEt3's C bonded to 3 H and C; its sort is unchecked against measurements", "r²SCAN": -0.93, "HSE06": -0.97, "PBEsol": -1.01}, {"member": "Si₀.₅Ge₀.₅(100)-(2×1), with one Cl on each dimer atom", "note": "1s of C in C2H5, bonded to 3 H and C; counted from free GaEt3's C bonded to 3 H and C; its sort is unchecked against measurements", "r²SCAN": -0.55, "HSE06": -0.54, "PBEsol": -0.64}], "agreement": {"margin": 0.1, "all methods": {"on_each_member's_sign": {"agree": 2, "disagree": 0}, "on_each_pair's_order": {"agree": 1, "disagree": 0}}, "HSE06 against r²SCAN": {"on_each_member's_sign": {"agree": 2, "disagree": 0}, "on_each_pair's_order": {"agree": 1, "disagree": 0}, "mean_difference": -0.015, "mean_absolute_difference_as_percent_of_the_mean_size": 3.4, "mean_absolute_difference_in_changes_between_members_as_percent_of_their_mean_size": 13.2}, "PBEsol against r²SCAN": {"on_each_member's_sign": {"agree": 2, "disagree": 0}, "on_each_pair's_order": {"agree": 1, "disagree": 0}, "mean_difference": -0.085, "mean_absolute_difference_as_percent_of_the_mean_size": 11.5, "mean_absolute_difference_in_changes_between_members_as_percent_of_their_mean_size": 2.6}}}, {"quantity": "shift from the substrate's own line, of a surface atom that the species has changed, in eV", "methods_and_checks": ["Plane-wave PAW DFT in VASP 6.6.1, as the difference of total energies with and without a core hole, corrected on a surface for the hole's periodic images. Each functional takes the same structure, which r²SCAN+rVV10 in our DFT code relaxed, mostly from a learned potential's proposal. Each element's binding energies are tied to one measured line, so the functionals' agreement on their size shows little, and it's their changes between members that test them. The runs have a frozen core, and on our test molecules r²SCAN's 2p shifts of Al, Si, P and S were on average 6 to 7% larger than all-electron PySCF's, by up to 0.6 eV, and some metals' were off by as large a share or more. A small shift whose initial- and final-state parts nearly cancel can be off by a larger one. A member with unlike atoms of an element gives the sort that its note names. Unless the quantity names an element, that atom can be of another element from one member to the next, as the one that binds comes first. Outside metals each face has its own zero, its vacuum level, so a change of binding energy between faces includes that of their potentials, and spectra wouldn't show it as it stands. Members can differ in their site and coverage, and their own records have the known errors."], "members": [{"member": "bare Si₀.₅Ge₀.₅(100), with buckled dimers (p(2×2))", "note": "3d5/2 of surface Ge bonded to 3 Si, and to Ga of the species; its sort is unchecked against measurements", "r²SCAN": -0.12, "HSE06": -0.09, "PBEsol": -0.11}, {"member": "Si₀.₅Ge₀.₅(100)-(2×1), with one Cl on each dimer atom", "note": "3d5/2 of surface Ge bonded to 3 Si, and to C of the species; its sort is unchecked against measurements", "r²SCAN": 0.02, "HSE06": 0.02, "PBEsol": 0.02}], "agreement": {"margin": 0.1, "all methods": {"on_each_member's_sign": {"agree": 0, "disagree": 0, "too_close_to_tell": 2}, "on_each_pair's_order": {"agree": 1, "disagree": 0}}, "HSE06 against r²SCAN": {"on_each_member's_sign": {"agree": 0, "disagree": 0, "too_close_to_tell": 2}, "on_each_pair's_order": {"agree": 1, "disagree": 0}, "mean_difference": 0.015, "mean_absolute_difference_as_percent_of_the_mean_size": null, "mean_absolute_difference_in_changes_between_members_as_percent_of_their_mean_size": 21.4}, "PBEsol against r²SCAN": {"on_each_member's_sign": {"agree": 1, "disagree": 0, "too_close_to_tell": 1}, "on_each_pair's_order": {"agree": 1, "disagree": 0}, "mean_difference": 0.005, "mean_absolute_difference_as_percent_of_the_mean_size": null, "mean_absolute_difference_in_changes_between_members_as_percent_of_their_mean_size": 7.1}}}]}